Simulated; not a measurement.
{"formula": "Sr2YNbO6", "space_group": "C2/m", "property": "refractive index and optical absorption", "method": {"name": "r²SCAN by independent particles, moved to HSE06's gap, without excitons, local fields, phonons or spin–orbit coupling", "program": "dft", "known_error": "In our tests on 54 crystals with direct gaps over 1.2 eV, it missed the refractive index measured below the gap by 3% on average, while Abbe numbers were about a quarter too high, and absorption near the edge was often only half the measured."}, "notes": ["The onsets share the error of HSE06's gap. In our tests on 35 oxides of early transition metals to which it gave over 4 eV, HSE06's gap was always wider than the measured one, mostly an edge of absorption, by 1.0 eV on average.", "Coordinates of k are in the reciprocal axes of the conventional cell.", "The remaining notes are on the crystal's structure and ground state.", "In a wide-gap oxide of Ti, V, Nb, Ta, Mo or W, the gap in r²SCAN is typically 0 to 15% below the measured edge of absorption, by our tests."], "structure": {"cell": {"a": 10.048, "b": 5.847, "c": 5.879, "beta": 125.05}, "sites": [["Sr", "4i", 0.2481, 0, 0.7348], ["Y", "2a", 0, 0, 0], ["Nb", "2d", 0, 0.5, 0.5], ["O", "4i", 0.2665, 0, 0.1773], ["O", "8j", 0.0499, 0.2616, 0.3163]], "relaxed_in": "r²SCAN", "starting_structure": "a calculated one from the Alexandria database"}, "values": {"refractive_index_at_long_wavelengths": 2.0, "electronic_permittivity": 4.02, "refractive_index_at_589_nm": 2.05, "refractive_index_at_589_nm_by_polarisation": {"along b": 2.04, "at 5° from a": 2.05, "nearly perpendicular to the ab plane": 2.06}, "birefringence_at_long_wavelengths": 0.02, "birefringence_at_589_nm": 0.021, "abbe_number": 32, "onset_of_direct_absorption_at_1_per_μm_eV": 5.07, "onset_above_band_gap_eV": 0.26, "onset_of_direct_absorption_at_10_per_μm_eV": 5.24, "direct_absorption_at_589_nm_per_μm": 0, "efficiency_of_an_ideal_solar_cell_0.5_μm_thick_by_direct_absorption_percent": 0.0}, "ground_state": {"method": "r²SCAN", "program": "dft", "energy_above_hull_meV_per_atom": 8, "magnetic_order": "none"}, "notes_on_the_results": {"notes": ["Every transition is moved up by 1.02 eV, which makes the least direct gap 4.87 eV, as in HSE06. The band gap in HSE06 is 4.81 eV, and without phonons nothing is absorbed between the two.", "The transition across r²SCAN's least direct gap, at the zone-boundary point k = (1, 0, 0), is forbidden or nearly so: its Kane energy 2|p|²/m is under 0.01 eV. The first transition at that point whose mean Kane energy is 1 eV or more lies 1.57 eV higher.", "Some polarisation reaches 1 per μm at 5.01 eV, and at 5.15 eV all of them do, a spread of 0.13 eV. The first polarisation lies along b and the last at 49° from a, 90° apart.", "Up to 12 eV, the mean ε₂, smoothed by 0.1 eV, has peaks of 6.4 at 6.3 eV and 5.8 at 9.5 eV.", "The remaining notes are on the crystal's structure and ground state.", "The crystal lies 8 meV per atom above another structure of this formula, a measured one (COD 2100265) in space group P2_1/c."]}, "run_times": {"this_property": ["HSE06 single point with band energies (10 atoms, 48 k-points, bands at 7 k-points): 12 s on 16 vCPUs (AMD EPYC).", "r²SCAN single point with independent-particle optics (10 atoms, 5×5×5 k-mesh, 91 bands, k·p interpolation between the k-points): 49 s on 4 vCPUs (AMD EPYC).", "r²SCAN single point with independent-particle optics (10 atoms, 5×5×5 k-mesh, 1 k-point for the optics, 38 empty bands): 14 s on 4 vCPUs (AMD EPYC).", "Together these used 7.4 vCPU-minutes."]}}